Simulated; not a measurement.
{"property": "adsorption energy", "adsorbate": "SiH3", "adsorbate_name": "silyl radical", "adsorbate_formula": "H3Si", "surface": "bare monoclinic HfO₂(-111)", "series": ["Adsorption of SiHx on bare monoclinic HfO₂(-111), changing the number of H", "Adsorption of SiH3 on bare oxides, changing the oxide", "Adsorption of SiH3 on monoclinic HfO₂(-111), changing how the surface is ended"], "definition": "The energy of the slab with one adsorbate, less those of the relaxed clean slab and the free adsorbate, so that a negative one means binding. It has no zero-point, thermal or spin–orbit term.", "method": "Plane-wave PAW DFT, with a dipole correction and Gaussian smearing of 0.01 eV, extrapolated to none. r²SCAN+rVV10 relaxed the slabs at a cutoff of 570 eV with the Γ point. rev-vdW-DF2, RPBE-D3, HSE06-D3 and ωB97M-V are self-consistent single points on those structures, at 510 eV (570 for ωB97M-V). D3 is the dftd3 library's, with zero damping for RPBE and Becke–Johnson damping for HSE06. The free adsorbate is in a box, at Γ. The DFT code's cutoffs are the middle of a smooth edge, and its single points have its search for lower electronic states. Its runs with the adsorbate are spin-polarised, with the total moment held.", "slab": "The slab was cut from the bulk crystal, with 3 trilayers, of which the lowest is held. Its back is bare and relaxed. Its cell has 72 O and 36 Hf, and one adsorbate on one side, which is 0.76 per nm².", "search": "The learned potential PET-MAD with D3 proposed poses from 80 starts and 48 further moves. DFT took a few steps in 10 trials, and went on to relax 4. The search was for the whole molecule, and didn't look for its reactions, whose products may lie much lower. Starts were put in contact, so a barrier may lie between the gas and a structure here.", "known_errors": "Against 25 measured energies of small molecules on bare MgO, TiO₂ and ZnO, r²SCAN+rVV10 passed our check. It missed them by 0.12 eV on average (20% of their mean), always binding too strongly, and changes between like cases by 0.08 eV (23%). The other methods' errors in the energies were 9% in rev-vdW-DF2, 17% in RPBE-D3, 24% in HSE06-D3 and 19% in ωB97M-V. None of those adsorbates had Si, so this case counts as unchecked. In 76 adsorptions of molecules on silicon and, less often, its oxide and nitride, mostly weak ones, the mean differences from our values corrected to CCSD(T) were 8% (0.05 eV) for r²SCAN+rVV10, 10% for rev-vdW-DF2, 12% for ωB97M-V, 15% for RPBE-D3 and 17% for HSE06-D3. In 70 random cases, two searches that were at least as thorough as this one differed by over 0.05 eV in five (by up to 1.2 eV, or about 50%), and in a sixth only one of them found a minimum with the molecule whole. So a lower structure is missed in a few per cent or more. In 25 cases, 1.3 to 2 times the area moved the energy by 0.02 eV on average (1%), and 0.19 at most. In 27 cases on nine crystalline faces, a slab half as thick again moved it by 0.01 eV on average (1%) and 0.08 at most, but on rutile TiO₂(110) the thickness moved it by up to 0.3 eV (12%).", "adsorption_energy_eV": {"r²SCAN+rVV10": -1.52, "rev-vdW-DF2": -1.39, "RPBE-D3": -1.16, "HSE06-D3": -1.63, "ωB97M-V": -1.6}, "agreement": "The 5 functionals agree on the sign. They span 0.47 eV, or 31% of r²SCAN+rVV10's value.", "in_r²SCAN+rVV10": {"geometry": {"about": "A bond here is a distance within 0.4 Å of the sum of two covalent radii, or 0.3 Å with H.", "binding": "Its Si is bonded to 1 O of the surface.", "bonds_to_the_surface": {"adsorbate Si (which had bonds to 3 H) to surface O (which had bonds to 2 Hf)": {"ang": [1.65], "bond_index_ICOBI": [0.76]}}, "height_of_its_lowest_Si_over_the_outermost_O_ang": 1.55, "its_most_changed_bonds_free_and_adsorbed_ang": {"Si–H": [[1.482, 1.491], [1.482, 1.487], [1.482, 1.481]]}, "angles_free_and_adsorbed_deg": {"at its bonded Si": [[111.5, 111.5, 111.5], [107.2, 109.6, 109.7]]}, "largest_move_in_the_slab_but_for_H_ang": {"Hf": 0.16}, "shortest_distance_to_its_periodic_images_ang": 9.49}, "parts_of_the_energy_eV": {"straining_the_slab": 1.25, "straining_the_adsorbate": 0.02, "joining_the_two_in_those_shapes": -2.79}, "rVV10's_term_within_the_whole_eV": -0.21, "bader_charges_e": {"net_on_the_adsorbate's_atoms": 0.79, "at_its_closest_bonds_before_and_after": {"adsorbate Si (which had bonds to 3 H)": [2.07, 2.93], "surface O (which had bonds to 2 Hf)": [-1.25, -1.56]}}, "dipole_of_the_free_adsorbate_debye": 0.02, "shift_of_the_vacuum_level_on_adsorption_eV": 0.13, "moments_muB": {"free_adsorbate": 1.0, "clean_slab": 0.0, "slab_with_the_adsorbate": 1.0, "of_which_on_the_adsorbate_by_hirshfeld": 0.09, "largest_on_an_atom_of_the_slab": {"Hf": 0.59}}, "vibrations": {"about": "Harmonic and unscaled. The slab is fixed but for atoms bonded to the adsorbate (unless 6.5 or more times as heavy as their partner), so some modes are partly the slab's. The zero-point change is with all of it fixed. The adsorbed list has only modes with over 12% of their kinetic energy on the adsorbate, so it may lack the Si–O stretching against the surface, in which mostly the slab's lighter atom moves. Modes against the surface are rough, and those under 100 cm⁻¹ aren't listed.", "free_per_cm": [2242, 2241, 2203, 932, 931, 718], "adsorbed_per_cm": [2232, 2186, 2170, 969, 947, 926, 895, 710, 708, 371, 299, 219, 155], "change_of_zero_point_energy_on_adsorption_eV": 0.15}, "structure": {"about": "In Å, from the slab's nearest atom, with z along the outward normal.", "cell_ang": [[11.87, 0.0, 0.0], [-4.945, 11.033, 0.0], [0.0, 0.0, 26.0]], "adsorbate": ["Si -0.18 -0.66 1.50", "H -0.34 0.40 2.52", "H -1.34 -1.60 1.57", "H 1.04 -1.46 1.79"], "nearest_atoms_of_the_slab": ["O 0.00 0.00 0.00", "O -2.82 -1.05 -0.74", "O 2.83 -0.91 -0.56", "O -0.19 -2.47 -1.13", "Hf -2.24 -3.03 -1.24", "Hf -1.73 1.01 -0.98", "Hf 1.02 -0.88 -1.64", "O -0.33 2.56 -0.96", "O -0.69 0.00 -2.51", "O -1.00 -4.80 -1.05"]}}, "orbital_levels_from_the_vacuum_eV": {"about": "A thin slab's edges differ from a thick crystal's, and may be those of either face. An empty level within 1.2 eV of the vacuum is left out.", "r²SCAN+rVV10": {"clean_slab_over_the_whole_zone": {"highest_filled": -6.84, "lowest_empty": -2.36}, "free_adsorbate": {"highest_filled": -5.62, "lowest_empty": -2.9}, "clean_slab_on_the_mesh": {"highest_filled": -6.86, "lowest_empty": -2.3}, "with_the_adsorbate_on_the_mesh": {"highest_filled": -3.14, "lowest_empty": -2.44, "shares_of_those_on_the_adsorbate": [0.1, 0.0]}}, "HSE06": {"clean_slab_over_the_whole_zone": {"highest_filled": -7.52, "lowest_empty": -1.91}, "free_adsorbate": {"highest_filled": -5.98, "lowest_empty": -2.91}, "with_the_adsorbate_on_the_mesh": {"highest_filled": -3.22, "lowest_empty": -2.01, "shares_of_those_on_the_adsorbate": [0.1, 0.0]}}}, "runs_below": "They are those on the slab with its adsorbate, and any that ran out of memory. The references' had like inputs, and are left out with their warnings. The first steps were stopped after six on purpose, which the DFT code can call a failure.", "run_times": ["search for poses with the learned potential PET-MAD-S 1.6.0 and D3 (112 atoms): 1,106 s on 16 vCPUs (AMD EPYC).", "r²SCAN+rVV10 first steps from several poses in the DFT code, 3 runs (112 atoms): 368 to 2,228 s each on 8 vCPUs (AMD EPYC, Intel Xeon).", "r²SCAN+rVV10 relaxation, 4 runs (112 atoms): 193 to 1,346 s each on 8 vCPUs (AMD EPYC, Intel Xeon).", "r²SCAN+rVV10 forces at displaced structures, for vibrations, in the DFT code (112 atoms): 3,574 s on 8 vCPUs (Intel Xeon).", "r²SCAN+rVV10 single point, 2 runs (112 atoms): 198 to 378 s each on 8 vCPUs (AMD EPYC).", "rev-vdW-DF2 and RPBE single points (112 atoms): 942 s on 8 vCPUs (Intel Xeon).", "run in the DFT code that needed more memory, 2 runs: 1,564 to 1,744 s each on 8 vCPUs (Intel Xeon).", "HSE06 single point (112 atoms): 1,197 s on 16 vCPUs (Intel Xeon).", "run in the DFT code that needed more memory: 9,643 s on 16 vCPUs (Intel Xeon).", "ωB97M-V single point (112 atoms): 2,994 s on 32 vCPUs (Intel Xeon)."]}